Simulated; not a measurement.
{"film": "hydrogenated amorphous silicon carbonitride (SiCN:H) with 39% H", "guest": "Be", "method": "Plane-wave PAW DFT in our DFT code, at Γ, in fixed periodic cells with one added atom of the guest. Many starts were proposed by a learned potential, and r²SCAN found every structure here, with a cutoff of 330 eV, coarse grids and a held total spin. Energies are single points at those structures, with a free spin and the program's search for lower electronic states, in r²SCAN, r²SCAN+rVV10 and PBEsol at 570 eV, and in HSE06 and DD-PBE0 at 510 eV. (The cutoffs are smooth, and the program's warnings quote their upper ends, 10% higher.) Another method may prefer another site, spin or path than r²SCAN's. DD-PBE0 is PBE0 with 1/ε∞ of exact exchange, here 0.3. A full shell with a wide gap was tested for a magnetic state only in r²SCAN. There is no spin–orbit coupling, and no thermal or zero-point term. A cell's highest filled and lowest empty Kohn–Sham levels are given where they lie at the guest, shifted for its images, which can put them outside the gap.", "cells": "The film is modelled by 5 periodic cells, with no surface, which were chosen from 12 for a low energy and a wide gap. Each was built from chosen groups, with no dangling bond, by Wooten, Winer and Weaire's bond switching on our own rough springs, at a chosen 1.9 g/cm³, so its chemistry is assumed, and a deposited film has more defects. The learned potential PET-MAD-S 1.6 then relaxed each, with or without a brief anneal, and kept whichever of 50 or more local disturbances lowered it, and r²SCAN+rVV10 relaxed it to zero stress. This record uses 4 of them.", "check_against_measurements": "We found no measured energy of solution or charge level to check these against. Ten ions' bonds in silica, two silicate glasses and As₂Se₃ were a mean of 3.7% from those in X-ray absorption, and mostly too long, which missed our mark of 3%. The measured ions have compensating charges nearby, which these lack, and six are in a glass of another composition.", "known_errors": "Cells scatter by a median 0.14 eV, and in 10 trials another seed's first search moved the stablest energy by a mean of 0.15 eV (each about 6% of a typical one), and at worst by 0.65 eV. In cells four times as large, 9 energies at charge +1 moved by a mean of 0.02 eV (about 1%), 16 at +2 by 0.10 eV (2%), and 10 at higher charges by 0.25 eV (5%), and at worst by 0.53 eV. About a tenth of charged sites have a potential that is centred away from the guest, and can be further off. VASP's r²SCAN, at the same structures, differed from 21 energies of solution by a mean of 0.04 eV (1.5%). A search twice as hard found a site over 0.1 eV lower for 16 of 81 charges, and ended that much higher for 3. Real films have rarer and deeper sites, and other defects, than a few small cells do, and their density may differ.", "film_alone": {"atoms_in_a_cell": {"Si": 36, "N": 22, "C": 28, "H": 54}, "density_g_per_cm3": 1.89, "r²SCAN_permittivity_at_Γ_as_a_median_of_three_cells": {"static": 4.92, "optical": 3.31}, "gap_at_Γ_eV": {"r²SCAN": 4.04, "r²SCAN+rVV10": 3.95, "PBEsol": 3.52, "HSE06": 4.76, "DD-PBE0": 5.89}}, "definitions": "An energy of solution is that of moving one atom from its own crystal (hcp Be, relaxed in each semilocal method on a dense mesh), or from the vacuum, to the lowest site found in a cell. Any electrons go to or from the middle of that method's gap. A real contact sets another Fermi level, and each eV higher adds the charge × 1 eV, so a negative energy needn't mean that the metal dissolves. A charge is the whole cell's, and needn't be the guest's oxidation state. Its images are corrected by Kumagai and Oba's scheme. Charges from 0 to +2 were tried. A learned potential relaxed over 100 starts in a cell, in its voids and its bonds, and at each charge r²SCAN relaxed the lowest few and some others. The guest replaces no atom, so a slow reaction with the film could end lower. A charge has values only if r²SCAN leaves no loose electron, hole or spin in the film in at least half of the cells, though the film's own bonds may take up or give a pair of electrons. A level under 0 or over the gap lies in a band. Two of the film's atoms count as bonded up to 0.33 Å over their covalent radii's sum, unless both are Si, Ge, B or P and they share two or more N, O or C neighbours. A bond is listed as broken or made only if their distance also changes by over 0.5 Å, and a metal's contacts with metals, Si or Ge aren't listed.", "stablest_charge_at_mid-gap": {"r²SCAN": "0", "r²SCAN+rVV10": "0", "PBEsol": "0", "HSE06": "0", "DD-PBE0": "0"}, "its_mean_energy_of_solution_eV": {"from_its_crystal": {"r²SCAN": -0.21, "r²SCAN+rVV10": -0.25, "PBEsol": -0.01}, "from_the_free_atom": {"r²SCAN": -4.01, "r²SCAN+rVV10": -4.14, "PBEsol": -3.99, "HSE06": -3.81, "DD-PBE0": -3.81}}, "mean_charge_levels_over_the_valence_edge_eV": {"r²SCAN": {"+2/0": 0.91}, "r²SCAN+rVV10": {"+2/0": 0.91}, "PBEsol": {"+2/0": 0.93}, "HSE06": {"+2/0": 1.53}, "DD-PBE0": {"+2/0": 2.13}}, "methods_agree_on": {"the_stablest_charge": true, "the_sign_from_its_crystal": true, "the_sign_from_the_free_atom": true}, "by_charge": {"0": {"mean_from_its_crystal_eV": {"r²SCAN": -0.21, "r²SCAN+rVV10": -0.25, "PBEsol": -0.01}, "mean_from_the_free_atom_eV": {"r²SCAN": -4.01, "r²SCAN+rVV10": -4.14, "PBEsol": -3.99, "HSE06": -3.81, "DD-PBE0": -3.81}, "r²SCAN_lowest_sites": {"cell 1": {"from_its_crystal_eV": -0.16, "film's_bonds_changed": {"broken": {"N–H": 1}}, "neighbours_Å": "H 1.36, N 1.60, N 1.77", "guest's_Bader_charge_e": 1.7, "cell's_moment_μB": 0, "atoms_within_3.6_Å_of_the_guest_xyz": "H -0.34 1.31 0.16; N -0.92 -1.25 -0.39; N 1.70 -0.45 0.19; H 2.18 0.44 0.37; H -1.68 0.53 1.83; Si 2.03 -0.99 -1.51; Si -0.11 -2.74 -0.19; N 1.40 0.36 -2.44; Si -1.95 -1.27 -1.75; Si 2.19 -1.70 1.36; H -1.25 1.53 -2.57; C 0.80 -2.90 1.44; H -2.76 -0.04 -1.89; H -1.14 3.06 -0.74; C 1.25 -2.75 -1.61; C -2.15 0.16 2.73; N -0.84 -1.40 -3.14; H 0.95 3.20 1.27"}, "cell 2": {"from_its_crystal_eV": -0.24, "film's_bonds_changed": {"broken": {"N–H": 1}}, "neighbours_Å": "H 1.37, N 1.59, N 1.80", "guest's_Bader_charge_e": 1.7, "cell's_moment_μB": 0, "atoms_within_3.6_Å_of_the_guest_xyz": "H -0.22 -0.90 -1.01; N 0.16 1.57 -0.20; N 0.10 -0.67 1.67; H -0.85 -1.00 1.86; H -2.26 0.45 -0.19; H 2.38 -1.19 -0.21; H -2.61 -0.94 0.84; Si 1.13 2.53 0.86; C -2.82 0.12 0.68; H -0.25 -2.89 -0.14; Si 1.12 -2.13 1.68; Si 0.45 0.59 2.85; Si -0.56 2.56 -1.37; N 1.81 1.35 1.99; H 2.65 0.85 -1.29; C 2.61 -1.41 0.84; C -0.12 -3.20 0.90; H -1.04 -2.91 1.42; N -1.16 1.10 3.11; Si 3.12 0.17 1.78"}, "cell 3": {"from_its_crystal_eV": -0.11, "film's_bonds_changed": {"broken": {"Si–C": 1, "N–H": 1}, "made": {"Si–H": 1}}, "neighbours_Å": "N 1.57, N 1.74, C 1.75", "guest's_Bader_charge_e": 1.72, "cell's_moment_μB": 0, "atoms_within_3.6_Å_of_the_guest_xyz": "N 1.16 -1.02 0.28; N -0.57 0.75 -1.46; C -1.08 0.69 1.18; Si -1.64 1.61 -0.27; Si 2.52 -0.02 0.09; C 1.96 1.67 -0.53; Si -1.82 -0.84 1.81; Si 0.89 1.63 -2.13; Si 1.00 -2.22 1.48; N -0.68 -2.21 2.01; Si -2.11 0.24 -2.23; Si -0.58 1.92 2.37; H -3.14 -0.64 -0.05; H 0.68 -2.54 -1.86; H -0.78 -3.16 -0.39; N -2.98 -1.34 0.66; N -3.10 0.91 -0.96; H 3.25 0.14 1.36; N 0.15 3.19 1.52"}, "cell 4": {"from_its_crystal_eV": -0.35, "film's_bonds_changed": {"broken": {"N–H": 1}}, "neighbours_Å": "H 1.37, N 1.57, N 1.73", "guest's_Bader_charge_e": 1.69, "cell's_moment_μB": 0, "atoms_within_3.6_Å_of_the_guest_xyz": "H -1.15 0.00 0.75; N 1.00 -1.12 -0.46; N 0.48 1.50 -0.73; H 0.08 2.20 -0.11; Si 2.05 -0.64 -1.73; Si -0.64 1.68 -2.22; H -0.89 0.69 2.65; Si 1.19 -2.70 0.22; Si 2.28 1.86 -0.66; H -0.42 2.62 1.48; H -1.58 -2.16 -1.51; H 0.96 -1.78 2.40; H -2.21 2.24 -0.41; H 1.54 1.05 2.61; C -1.37 0.18 -3.11; N 3.20 0.47 -1.09; N 1.50 0.27 -3.15; C 0.64 -2.78 2.05; H -0.45 -2.77 2.12; C -1.90 2.73 -1.34"}}}, "+1": {"mean_from_its_crystal_eV": {"r²SCAN": 1.33, "r²SCAN+rVV10": 1.26, "PBEsol": 1.39}, "mean_from_the_free_atom_eV": {"r²SCAN": -2.46, "r²SCAN+rVV10": -2.62, "PBEsol": -2.59, "HSE06": -2.47, "DD-PBE0": -2.51}, "r²SCAN_lowest_sites": {"cell 1": {"from_its_crystal_eV": 1.51, "charge_correction_in_that_eV": 0.28, "film's_bonds_changed": {"broken": {"Si–N": 1}}, "neighbours_Å": "N 1.59, N 1.87, N 1.88, N 1.99", "guest's_Bader_charge_e": 1.73, "cell's_moment_μB": 1.0, "highest_filled_level": {"over_the_film's_valence_edge_eV": 0.29, "share_on_the_guest": 0.01}, "atoms_within_3.6_Å_of_the_guest_xyz": "N -1.56 0.01 -0.28; N 1.18 1.04 -1.02; N 0.54 -0.80 1.61; N 0.95 -1.46 -0.97; H -2.23 0.19 0.46; Si 0.67 -2.29 0.53; H -0.23 1.79 1.72; Si 2.35 -0.30 -0.97; H 1.56 1.92 -0.69; Si -2.11 0.25 -1.88; N -0.64 -0.11 -2.81; Si 0.45 1.22 -2.69; Si 0.14 -1.66 -2.56; Si 2.20 -0.33 2.23; H 0.92 2.95 1.00; C 0.37 2.68 1.90; C 3.22 -0.43 0.66; Si -0.42 -1.46 3.03; C -0.89 -3.34 0.53"}, "cell 2": {"from_its_crystal_eV": 0.58, "charge_correction_in_that_eV": 0.34, "film's_bonds_changed": {"broken": {"Si–N": 1}}, "neighbours_Å": "N 1.56, N 1.65, N 1.66", "guest's_Bader_charge_e": 1.73, "cell's_moment_μB": 1.0, "guest's_Hirshfeld_moment_μB": 0.01, "lowest_empty_level": {"over_the_film's_valence_edge_eV": 2.21, "share_on_the_guest": 0.01}, "atoms_within_3.6_Å_of_the_guest_xyz": "N 0.87 1.07 0.74; N 0.78 -0.57 -1.33; N -1.62 -0.30 0.21; H 0.29 -1.27 -1.88; H -1.91 -1.26 0.31; N -0.93 1.60 -1.47; Si 0.58 1.04 -2.10; H 0.45 -2.24 0.84; Si -2.33 0.59 -1.25; Si -1.92 0.52 1.85; Si 1.01 1.06 2.40; H -1.16 2.49 0.76; Si 2.44 -1.21 -0.95; Si 1.64 2.43 0.06; H -0.98 2.58 -1.25; C -0.50 0.08 3.07; C -0.03 -2.69 1.72; H -0.93 -2.88 -1.03; N 1.84 2.06 -1.61; N 2.88 -1.37 0.69; H -1.09 -2.83 1.50; C -1.89 2.36 1.57"}, "cell 3": {"from_its_crystal_eV": 1.72, "charge_correction_in_that_eV": 0.3, "film's_bonds_changed": {"broken": {"Si–N": 2}, "made": {"Si–H": 1}}, "neighbours_Å": "N 1.56, N 1.64, N 1.74", "guest's_Bader_charge_e": 1.72, "cell's_moment_μB": 1.0, "guest's_Hirshfeld_moment_μB": 0.03, "highest_filled_level": {"over_the_film's_valence_edge_eV": 0.75, "share_on_the_guest": 0.02}, "atoms_within_3.6_Å_of_the_guest_xyz": "N 0.68 -1.02 -0.95; N 0.90 1.02 0.91; N -1.56 0.23 0.74; H 0.26 -1.84 -1.38; Si -0.46 1.36 1.85; H 0.63 -1.68 1.89; Si -1.80 -1.42 1.46; Si 2.06 -0.49 -1.71; H 2.68 0.50 -0.65; Si 2.45 1.52 0.60; H -1.77 -2.35 0.32; Si -1.88 -0.24 -2.37; C -0.26 -1.89 2.49; Si -3.07 0.92 -0.17; N -0.79 0.93 -3.00; H -0.91 1.87 -2.64"}, "cell 4": {"from_its_crystal_eV": 1.52, "charge_correction_in_that_eV": 0.3, "film's_bonds_changed": {"broken": {"Si–C": 1}}, "neighbours_Å": "H 1.53, N 1.69, C 1.78, C 1.93, Si 2.23", "guest's_Bader_charge_e": 1.69, "cell's_moment_μB": 1.0, "atoms_within_3.6_Å_of_the_guest_xyz": "H 1.25 -0.10 -0.86; N -0.49 1.46 0.69; C -1.50 -0.91 -0.27; C 0.70 -0.84 1.60; Si 2.08 -0.55 0.42; Si -2.07 0.82 0.02; Si -0.72 -2.03 0.99; Si -0.01 0.72 2.31; H -0.70 -0.28 -2.79; H -2.12 1.46 -1.33; Si -1.60 -1.27 -2.12; H 0.24 2.40 -1.87; N 3.01 0.75 0.92; Si -0.21 3.25 0.31; N 0.07 -3.27 -0.02; N 1.18 1.80 2.86"}}}, "+2": {"mean_from_its_crystal_eV": {"r²SCAN": 2.01, "r²SCAN+rVV10": 1.89, "PBEsol": 1.66}, "mean_from_the_free_atom_eV": {"r²SCAN": -1.79, "r²SCAN+rVV10": -2.0, "PBEsol": -2.32, "HSE06": -2.11, "DD-PBE0": -2.18}, "r²SCAN_lowest_sites": {"cell 1": {"from_its_crystal_eV": 2.29, "charge_correction_in_that_eV": 1.22, "film's_bonds_changed": "none", "neighbours_Å": "N 1.77, N 1.86, N 1.87, N 1.87", "guest's_Bader_charge_e": 1.73, "cell's_moment_μB": 0, "atoms_within_3.6_Å_of_the_guest_xyz": "N 0.60 -0.59 1.56; N 0.95 -1.26 -0.99; N 1.04 1.22 -0.96; N -1.82 -0.42 -0.04; Si 0.79 -2.13 0.51; H -2.27 0.32 0.52; Si 2.34 -0.05 -0.98; H 1.36 2.11 -0.58; H -0.21 2.00 1.64; N -0.71 0.03 -2.68; Si -2.18 0.20 -1.74; Si 0.15 -1.49 -2.58; Si 0.35 1.42 -2.65; Si 2.23 -0.09 2.19; Si -2.21 -1.98 1.01; H -1.86 2.51 -0.76; C -0.80 -3.08 0.46; Si -0.33 -1.19 3.02; C 3.23 -0.20 0.62; C 0.32 2.93 1.86; H 0.85 3.28 0.97; C -2.60 1.97 -1.37"}, "cell 2": {"from_its_crystal_eV": 1.35, "charge_correction_in_that_eV": 1.3, "film's_bonds_changed": "none", "neighbours_Å": "N 1.64, N 1.68, N 1.69, N 1.86", "guest's_Bader_charge_e": 1.72, "cell's_moment_μB": 0, "atoms_within_3.6_Å_of_the_guest_xyz": "N -1.48 -0.56 0.39; N 0.94 -0.76 -1.16; N 1.36 0.63 0.79; N -0.71 1.27 -1.16; Si 0.76 0.86 -1.99; H -1.62 -1.56 0.48; Si -2.21 0.30 -1.07; H 0.77 -1.53 -1.79; Si 2.41 -0.63 -0.21; H -0.97 2.22 0.94; H -0.81 2.27 -0.98; Si -1.76 0.23 2.04; H 0.58 -2.48 1.01; Si 1.86 2.25 0.22; Si 1.26 0.73 2.56; N 1.97 1.95 -1.47; C -1.70 2.06 1.74; C -0.29 -0.20 3.20; H -0.60 -3.07 -0.89; H 0.83 3.28 0.41; C 0.17 -2.97 1.88"}, "cell 3": {"from_its_crystal_eV": 2.26, "charge_correction_in_that_eV": 1.27, "film's_bonds_changed": {"made": {"Si–N": 1}}, "neighbours_Å": "N 1.62, N 1.68, N 1.75", "guest's_Bader_charge_e": 1.73, "cell's_moment_μB": 0, "atoms_within_3.6_Å_of_the_guest_xyz": "N -0.13 -1.37 -0.86; N -1.07 0.61 1.14; N 0.79 1.55 -0.18; H 0.74 -1.55 -1.35; Si 0.44 1.51 1.66; H -1.41 -0.07 1.82; H 1.24 0.28 1.96; H 1.79 1.54 -0.36; Si -1.27 -0.55 -2.23; Si -2.43 1.32 0.14; Si -0.20 2.39 -1.53; C -0.17 0.88 -2.79; C -2.71 0.04 -1.14; H 0.89 0.61 -2.83; N -1.57 2.61 -0.54; Si -0.78 -3.01 -0.36; H 3.07 -0.05 -0.83; H -0.35 -2.73 2.06; H 2.04 2.38 1.70"}, "cell 4": {"from_its_crystal_eV": 2.11, "charge_correction_in_that_eV": 1.24, "film's_bonds_changed": "none", "neighbours_Å": "N 1.71, N 1.71, N 1.71, Si 2.28", "guest's_Bader_charge_e": 1.72, "cell's_moment_μB": 0, "atoms_within_3.6_Å_of_the_guest_xyz": "N 1.42 -0.83 -0.47; N -0.53 -0.57 1.52; N -1.47 -0.24 -0.84; H 2.16 -0.49 0.14; H 0.61 2.08 0.59; Si -1.54 -1.63 0.38; Si 1.13 -0.98 2.22; H -1.42 2.26 -0.67; Si -2.46 1.27 -0.24; H 0.92 1.85 -2.00; Si 1.23 -2.60 0.00; Si 1.93 -0.40 -2.13; N -0.49 -2.86 -0.15; Si -1.19 -0.67 -2.66; C 2.34 0.47 1.85; Si 1.30 1.99 1.95; H 2.90 0.52 0.91; Si -1.41 0.64 2.72; C 1.92 1.45 -2.22; C 0.60 -1.31 -2.96; C -2.73 1.54 1.66; H 2.62 1.91 -1.52"}}}}, "doubts": ["Some of these results are doubtful; see the notes after them."], "notes_on_the_results": {"doubts": ["No lower charge than the stablest was tried.", "At charge +1 in cell 4, in r²SCAN, r²SCAN+rVV10, PBEsol, HSE06 and DD-PBE0, much of the spin lies in the film, away from the guest.", "At charge +2 in cell 4, the film ends 0.07 eV lower in r²SCAN once the guest is taken out again, and that gain isn't counted."]}, "run_times": ["the guest's starting places, by geometry alone, 4 runs: 17 to 50 s each on 4 vCPUs (Intel Xeon).", "relaxations with a learned potential, and not DFT, 24 runs (141 atoms): 6 to 27 s each on one shared H100.", "relaxations at each charge, in r²SCAN at the searches' cutoff, in our DFT code, 4 runs (141 atoms): 855 to 1,126 s each on 8 vCPUs (AMD EPYC).", "single points in r²SCAN, then r²SCAN+rVV10, then PBEsol, with the search for lower states, in our DFT code, 16 runs (140 to 141 atoms): 51 to 270 s each on 8 vCPUs (AMD EPYC, Intel Xeon).", "single points in HSE06, then DD-PBE0, with the search for lower states, in our DFT code, 4 runs (140 atoms): 12 to 20 s each on one H200.", "single points in HSE06, then DD-PBE0, with the search for lower states, in our DFT code, 11 runs (141 atoms): 18 to 45 s each on one H100.", "relaxations of the film with the guest taken out, in r²SCAN at the searches' cutoff, in our DFT code, 4 runs (140 atoms): 192 to 320 s each on 4 vCPUs (AMD EPYC).", "single points in HSE06, then DD-PBE0, with the search for lower states, in our DFT code (141 atoms): 587 s on 16 vCPUs (Intel Xeon).", "relaxations at each charge, in r²SCAN at the searches' cutoff, in our DFT code, 2 runs (141 atoms): 106 to 109 s each on 4 vCPUs (AMD EPYC).", "single points in r²SCAN, with the search for lower states, in our DFT code, 2 runs (140 atoms): 39 to 76 s each on 8 vCPUs (AMD EPYC, Intel Xeon).", "the free atom in r²SCAN, in our DFT code (1 atoms): 161 s on 8 vCPUs (AMD EPYC).", "the free atom in r²SCAN+rVV10, in our DFT code (1 atoms): 165 s on 8 vCPUs (AMD EPYC).", "the free atom in PBEsol, in our DFT code (1 atoms): 28 s on 8 vCPUs (AMD EPYC).", "the free atom in HSE06, in our DFT code (1 atoms): 61 s on 8 vCPUs (AMD EPYC).", "the free atom in DD-PBE0, in our DFT code (1 atoms): 56 s on 8 vCPUs (AMD EPYC).", "the guest's own crystal, relaxed in r²SCAN, in our DFT code (2 atoms): 19 s on 8 vCPUs (AMD EPYC).", "the guest's own crystal, relaxed in r²SCAN+rVV10, in our DFT code (2 atoms): 23 s on 8 vCPUs (AMD EPYC).", "the guest's own crystal, relaxed in PBEsol, in our DFT code (2 atoms): 16 s on 8 vCPUs (AMD EPYC)."]}